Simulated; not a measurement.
{"formula": "CaMgGe", "space_group": "Pnma", "property": "point defect", "of": {"defect": "interstitial Mg"}, "method": {"name": "r²SCAN supercell at one k-point, searched from several starting structures in PBEsol, corrected for its size, and set against HSE06's band edges", "program": "VASP 6.6.1, with our DFT code for the band edges and the permittivity, and pydefect 0.10.1 for the correction", "known_error": "This sort of defect wasn't checked systematically, but donors' levels deeper than 0.1 eV were 0.4 eV from measured ones on average, and anion vacancies' 0.6 eV; formation energies were 0.5 eV off for Schottky and Frenkel pairs, nearly all in halides, and a like calculation of neutral oxygen vacancies was 0.8 eV off."}, "notes": ["Only its likeliest places were calculated, so a lower one may have been missed. Only the nearest neighbours are listed, so longer bonds may be left out."], "caution": "Some of these results are doubtful; see the notes after them.", "structure": {"cell": {"a": 7.5, "b": 4.439, "c": 8.33}, "sites": [["Ca", "4c", 0.0197, 0.25, 0.1805], ["Mg", "4c", 0.1428, 0.25, 0.5634], ["Ge", "4c", 0.2691, 0.25, 0.8856]], "relaxed_in": "r²SCAN", "starting_structure": "a calculated one from the Materials Project"}, "values": {"host_band_gap_eV": 0.29, "stable_charges": [2, 1, 0], "further_charges_may_be_stable": true, "transition_levels": [{"charges": "+2/+1", "above_valence_band_eV": 0.24, "below_conduction_band_eV": 0.05, "kind": "shallow donor"}, {"charges": "+1/0", "above_valence_band_eV": 0.28, "below_conduction_band_eV": 0.01, "kind": "shallow donor"}], "formation_energy_with_fermi_level_at_valence_band_top_eV": {"+2": 2.64, "+1": 2.88, "0": 3.16}, "formation_energy_with_fermi_level_in_mid_gap_eV": 2.93, "growth_for_these_energies": {"favours_the_defect": "most", "chemical_potentials_from_elements_at_0_K_eV": {"Mg": 0.0}, "in_equilibrium_with": ["elemental Mg"]}, "opposite_growth": {"chemical_potentials_from_elements_at_0_K_eV": {"Mg": -0.47}, "in_equilibrium_with": ["solid CaGe from the Materials Project"], "adds_to_formation_energy_eV": 0.47}}, "ground_state": {"method": "r²SCAN", "program": "our DFT code", "energy_above_hull_meV_per_atom": 0, "magnetic_order": "none"}, "notes_on_the_results": {"notes": ["Charges from +2 to 0 were calculated, in a supercell of 48 atoms whose images lie 11.2 Å apart. There, at one mean-value k-point, away from Γ, VASP relaxed six defect structures with PBEsol, and then, with r²SCAN, the best at each charge that the defect held. A relaxation stops, often at its first step in the second functional, once it is predicted to gain under 4 meV more in the first or 8 meV in the second, and that gain is counted. One that runs out of steps may have up to 50 meV left. The size correction (after Kumagai and Oba) uses a static permittivity of 24 to 28 by axis, from our DFT code's perturbation theory with r²SCAN. That functional gives this crystal a direct gap of only 0.28 eV, so the permittivity is a rough one, from a coarse k-mesh that avoids the points of high symmetry.", "Aligned by the mean electrostatic potential, HSE06's valence-band top lies 0.08 eV below r²SCAN's, and its conduction-band bottom 0.02 eV above r²SCAN's, whose gap is 0.19 eV with the supercell's settings. Unless it is said below, a deep level stays put while those edges move, so its depth changes by that edge's shift.", "The level (+2/+1) is shallow: no deeper state of its electron was found by a search that began in PBEsol, and a hydrogen-like model with a calculated band mass of 0.6 free-electron masses binds it by roughly 0.049 eV. The level (+1/0) is shallow: no deeper state of its electron was found by a search that began in PBEsol, and a hydrogen-like model with a calculated band mass of 0.6 free-electron masses binds it by roughly 0.012 eV.", "At a charge of +2, it has 1 Mg at 2.57 Å, 4 Ge at 2.62 to 3.00 Å and 3 Ca at 2.82 Å.", "No run was made at a negative charge, since the search stops where PBEsol shows no level of the defect's own for more electrons, so such a state isn't ruled out.", "The remaining notes are on the crystal's structure and ground state.", "Learned potentials relaxed some other structures of this formula and put them higher, and DFT didn't calculate them, so one may still be lower.", "In r²SCAN, a gap as narrow as this crystal's is often half the real one, or less."]}, "run_times": {"this_property": ["Our DFT code, r²SCAN single point (12 atoms, 45 k-points): 7 s on 4 vCPUs (AMD EPYC).", "Our DFT code, HSE06 single point with band energies, 2 runs (12 atoms, 54 k-points, bands at 4 k-points): 96 s to 2.0 min each on 16 vCPUs (AMD EPYC).", "Our DFT code, r²SCAN single point with band energies (12 atoms, 72 k-points, bands at 4 k-points): 12 s on 4 vCPUs (AMD EPYC).", "Our DFT code, r²SCAN DFPT permittivity and Born charges with their ground state (12 atoms, 45 k-points): 3.3 min on 16 vCPUs (AMD EPYC).", "Our DFT code, r²SCAN DFPT Γ-point phonons with their ground state (12 atoms, 45 k-points): 9.2 min on 16 vCPUs (AMD EPYC).", "pydefect, finite-size charge corrections, 5 runs: 2 s each on 4 vCPUs (AMD EPYC), summing to 10 s.", "Its runs, timed or not, include those on the perfect crystal, and any on an element, but not those behind its hull of competing phases."]}}